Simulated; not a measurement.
{"formula": "C17H17BrO3", "space_group": "P-1", "property": "spin–orbit splittings at the band edges", "method": {"name": "r²SCAN with spin–orbit coupling", "program": "dft", "known_error": "In our tests on 11 semiconductors with no atom heavier than tellurium, r²SCAN's split-off energies were typically 5% under the measured ones (in Carrier and Wei, arXiv:cond-mat/0403409), while its gaps are usually too narrow, and its spin splittings have had only one test against measurement (Sakano et al., arXiv:1205.3005)."}, "notes": ["The bands, and so the gap, were made self-consistent with spin–orbit coupling, with no atom moved.", "The crystal has an inversion, which with time reversal keeps every level twofold, so no band's spins are split.", "Coordinates of k are in the reciprocal axes of the conventional cell.", "The remaining notes are on the crystal's structure and ground state.", "In a crystal of molecules, the gap in r²SCAN+rVV10 was typically 35 to 45% narrower than by G₀W₀ in our tests."], "values": {"r²SCAN_gap_without_the_coupling_eV": 3.43, "r²SCAN_gap_with_the_coupling_eV": 3.43, "valence_top_at": "zone-boundary point k = (0.5, 0, 0)", "conduction_bottom_at": "zone-boundary point k = (0.5, 0.5, 0)", "valence_spin_splitting_meV": 0, "valence_spin_splitting_coefficient_α_eV_Å": 0, "conduction_spin_splitting_meV": 0, "conduction_spin_splitting_coefficient_α_eV_Å": 0}, "structure": {"cell": {"a": 6.549, "b": 7.128, "c": 15.894, "alpha": 81.59, "beta": 80.26, "gamma": 75.38}, "sites": [["C", "2i", -0.0025, 0.2725, 0.121], ["C", "2i", 0.0083, 0.3711, 0.4141], ["C", "2i", 0.0538, 0.6851, 0.7292], ["C", "2i", 0.0915, 0.2343, 0.3391], ["C", "2i", 0.1221, 0.1971, 0.9702], ["C", "2i", 0.1205, 0.0249, 0.375], ["C", "2i", 0.1599, 0.475, 0.7114], ["C", "2i", 0.1632, 0.2556, 0.0445], ["C", "2i", 0.1892, 0.4823, 0.6138], ["C", "2i", 0.2232, 0.4332, 0.396], ["C", "2i", 0.2765, 0.1739, 0.8987], ["C", "2i", 0.3117, 0.2864, 0.3288], ["C", "2i", 0.3306, 0.9639, 0.4111], ["C", "2i", 0.362, 0.2913, 0.0466], ["C", "2i", 0.4713, 0.2144, 0.9022], ["C", "2i", 0.4677, 0.0961, 0.3577], ["C", "2i", 0.484, 0.7272, 0.025], ["H", "2i", 0.0298, 0.8358, 0.0309], ["H", "2i", 0.0223, 0.7043, 0.5217], ["H", "2i", 0.0498, 0.3833, 0.7406], ["H", "2i", 0.1702, 0.7729, 0.7262], ["H", "2i", 0.2062, 0.339, 0.593], ["H", "2i", 0.2059, 0.5857, 0.3696], ["H", "2i", 0.2462, 0.1217, 0.8425], ["H", "2i", 0.3082, 0.4193, 0.7389], ["H", "2i", 0.3107, 0.4071, 0.4509], ["H", "2i", 0.3316, 0.5354, 0.5856], ["H", "2i", 0.293, 0.994, 0.4786], ["H", "2i", 0.3685, 0.3495, 0.2651], ["H", "2i", 0.3322, 0.6962, 0.0226], ["H", "2i", 0.3991, 0.3328, 0.104], ["H", "2i", 0.3993, 0.8077, 0.4106], ["H", "2i", 0.414, 0.8777, 0.6074], ["H", "2i", 0.4446, 0.9738, 0.6988], ["O", "2i", -0.0074, 0.9251, 0.3789], ["O", "2i", 0.0757, 0.308, 0.1882], ["O", "2i", 0.1828, 0.7459, 0.8767], ["Br", "2i", 0.3136, 0.8122, 0.195]], "relaxed_in": "r²SCAN+rVV10", "starting_structure": "a measured one from the Crystallography Open Database"}, "ground_state": {"method": "r²SCAN+rVV10", "program": "dft", "energy_above_hull_meV_per_atom": 198, "magnetic_order": "none"}, "notes_on_the_results": {"notes": ["Without the coupling, neither edge is a threefold level that lies clear of the other bands, so no split-off energy is given.", "The remaining notes are on the crystal's structure and ground state.", "Its volume ends 7% smaller than in the measured structure from which it began. The calculation leaves out thermal and zero-point expansion."]}, "run_times": {"this_property": ["r²SCAN single point, 2 runs (76 atoms): 12 s (16 k-points) and 16 s (60 k-points) on 16 vCPUs (AMD EPYC).", "r²SCAN single point with band energies, 2 runs (76 atoms, 16 k-points): 24 s (bands at 45 k-points) and 30 s (bands at 71 k-points) on 16 vCPUs (AMD EPYC).", "r²SCAN+SOC single point with band energies (76 atoms, 16 k-points, with a search for the band edges over many further k-points): 31 s on 16 vCPUs (AMD EPYC).", "Together these used 30 vCPU-minutes."]}}